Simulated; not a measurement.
{"formula": "Co2Ni3Rh", "space_group": "C2/m", "property": "relaxed structure and formation energy", "method": {"name": "r²SCAN", "program": "dft", "known_error": "On magnetic metals in our tests, it missed measured formation enthalpies by 0.08 eV per atom and volumes by 2% on average. Its competing phases and elements may have used any of our builds. Put on one zero, their energies agreed within 0.13 meV per atom in nine of ten, but about one magnetic run in fifty ended in another state."}, "notes": ["A learned potential took the relaxation's first steps, and DFT finished it. No distortion of lower symmetry was looked for, except any that an order of spins or orbitals brings, so the crystal may be unstable against one.", "The hull is built from a list of measured and predicted phases of these elements, in the same method. Most of those were relaxed by a learned potential and then loosely by DFT, which in a few left the potential's cell as it was.", "In our tests the cohesive energies of 22 transition metals missed by 0.4 eV per atom on average, and a compound carries its elements' errors in proportion.", "The states at the Fermi level are averaged over about 0.1 eV.", "A label such as Co1 counts that element's sites, in the structure's order.", "The formation energy is relative to ferromagnetic fcc Co (lower in r²SCAN than its usual form), ferromagnetic fcc Ni and fcc Rh.", "Our list of phases has no other structure of this formula, so none was compared.", "r²SCAN puts the magnetic metals Cr, Fe and Co too low in energy beside many of their compounds, so one that has been made can seem unstable, most of all where that element is among its competing phases. In our tests, the formation energies of CoSb, Co₂P, Zr₂Co, HfCo₂, FeGe, FeSi and Cr₃Si lay about 0.1 to 0.2 eV per atom above measured ones, but those of Pt's alloys with Cr or Fe (CrPt₃, FePt, FePt₃ and Fe₃Pt) lay about as far below.", "The calculation leaves out spin–orbit coupling, which is strong on Rh, and can change or remove the moments, and with them the order and any gap.", "r²SCAN can give a metal moments that are too large, or that the real one lacks, and can choose the wrong order."], "structure": {"cell": {"a": 15.323, "b": 2.556, "c": 8.177, "beta": 122.35}, "sites": [["Co", "4i", 0.0618, 0, 0.1942], ["Co", "4i", 0.2726, 0, 0.6438], ["Ni", "4i", 0.0552, 0, 0.6754], ["Ni", "4i", 0.2805, 0, 0.1594], ["Ni", "4i", 0.3902, 0, 0.5158], ["Rh", "4i", 0.3909, 0, 0.0134]], "relaxed_in": "r²SCAN", "before_relaxation": {"source": "a calculated one from the Alexandria database", "space_group": "C2/m", "cell": {"a": 15.49, "b": 2.578, "c": 8.234, "beta": 121.98}, "sites": [["Co", "4i", 0.0598, 0, 0.1911], ["Co", "4i", 0.2742, 0, 0.6452], ["Ni", "4i", 0.0545, 0, 0.675], ["Ni", "4i", 0.2802, 0, 0.1604], ["Ni", "4i", 0.3891, 0, 0.5165], ["Rh", "4i", 0.39, 0, 0.0128]]}}, "values": {"formation_energy_eV_per_atom": 0.022, "energy_above_hull_meV_per_atom": 40, "cohesive_energy_eV_per_atom": 4.79, "band_gap_eV": 0.0, "states_at_fermi_level_per_eV_per_atom": 0.93, "unenhanced_sommerfeld_coefficient_mJ_per_K2_per_mol_of_atoms": 2.2, "density_g_per_cm3": 9.74, "volume_Å3_per_atom": 11.27, "magnetic_order": "ferromagnetic", "kind_of_order_is_decided_in_this_method": true, "net_moment_μB_per_formula_unit": 7.04, "dimensions_of_bonding": 3, "is_polar": false, "nearest_neighbours_Å": {"Co–Co": 2.43, "Ni–Ni": 2.43, "Co–Ni": 2.44, "Co–Rh": 2.52}, "neighbours": {"Co1": "3 Ni (2 at 2.44 and 1 at 2.53 Å), 5 Co (2 at 2.50, 2 at 2.56 and 1 at 2.69 Å) and 4 Rh (2 at 2.52 and 2 at 2.56 Å) [anticuboctahedron]", "Co2": "6 Co (2 at 2.43, 2 at 2.50 and 2 at 2.56 Å), 5 Ni (2 at 2.47, 2 at 2.51 and 1 at 2.52 Å) and 1 Rh at 2.56 Å [anticuboctahedron]", "Ni1": "9 Ni at 2.43 to 2.56 Å, 1 Co at 2.53 Å and 2 Rh at 2.56 Å [anticuboctahedron]", "Ni2": "7 Ni at 2.47 to 2.59 Å, 2 Co at 2.51 Å and 3 Rh (1 at 2.54 and 2 at 2.56 Å) [anticuboctahedron]", "Ni3": "5 Co (2 at 2.44, 2 at 2.47 and 1 at 2.52 Å) and 7 Ni (1 at 2.47, 4 at 2.49 and 2 at 2.56 Å) [anticuboctahedron]", "Rh": "5 Co (2 at 2.52 and 3 at 2.56 Å), 5 Ni (1 at 2.54 and 4 at 2.56 Å) and 2 Rh at 2.56 Å [anticuboctahedron]"}, "lowest_mixture_of_other_formulas": [{"formula": "CoNi8", "space_group": "I4/mmm", "share_of_atoms": 0.464, "formation_energy_eV_per_atom": -0.007, "structure_is_from": "Alexandria"}, {"formula": "Co7Rh6", "space_group": "R-3m", "share_of_atoms": 0.361, "formation_energy_eV_per_atom": -0.029, "structure_is_from": "our own calculations"}, {"formula": "CoNi", "space_group": "Pmma", "share_of_atoms": 0.175, "formation_energy_eV_per_atom": -0.024, "structure_is_from": "our own calculations"}], "energy_above_that_mixture_meV_per_atom": 40}, "run_times": {"relaxation_and_ground_state": ["The learned potential PET-OMat, first guess at the structure, which DFT may not use (12 atoms): 7 s on 4 vCPUs (Intel Xeon).", "r²SCAN single point, 2 runs (12 atoms): 22 s (225 k-points, light settings) and 39 s (81 k-points, spin-polarised) on 4 vCPUs (Intel Xeon).", "r²SCAN single point, 52 runs (spin-polarised): from 7 s (12 atoms, 225 k-points, light settings) to 1.8 min (24 atoms, 400 k-points) on 16 vCPUs, summing to 19 min.", "r²SCAN relaxation, 4 runs (spin-polarised): from 42 s (12 atoms, 320 k-points, 6 steps) to 97 s (24 atoms, 192 k-points, 5 steps) on 16 vCPUs, summing to 4.1 min.", "r²SCAN single point (12 atoms, 225 k-points, spin-polarised, light settings): 2.5 min on 16 vCPUs (Intel Xeon).", "r²SCAN single point with band energies, 2 runs (12 atoms, 640 k-points, bands at 232 k-points, spin-polarised): 35 to 57 s each on 16 vCPUs.", "Together these used 7.4 vCPU-hours."]}}